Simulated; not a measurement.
{"formula": "C28H34N8O4Se2", "space_group": "P-1", "property": "Bader charges", "method": {"name": "r²SCAN+rVV10, with Bader's analysis of the density", "program": "our DFT code", "known_error": "In our tests on over 100 crystals, our DFT code's and VASP's mean charges of an element differed by 0.01 e in the median, and by about 0.3 e at most, in perchlorates, where our DFT code's match a calculation with all the electrons."}, "notes": ["Sites are numbered by element in the order of the structure's list, and are given only where an element's atoms differ by 0.05 e or more.", "A Bader charge is not an oxidation state: in a salt it's usually smaller, and in an alloy it also counts how the atoms share the space.", "Our own script averages the atoms' charges, and gives any maximum of the density on a bond between two like atoms of a non-metal or metalloid to those atoms.", "The remaining notes are on the crystal's structure and ground state.", "In a crystal of molecules, the gap in r²SCAN+rVV10 was typically 35 to 45% narrower than by G₀W₀ in our tests."], "values": {"mean_charges_e": {"C": 0.45, "H": 0.06, "O": -1.23, "N": -1.3, "Se": 0.35}, "charges_of_unlike_sites_e": {"C1": 0.01, "C2": 0.04, "C3": -0.02, "C4": 0.5, "C5": 1.4, "C6": 0.93, "C7": -0.03, "C8": -0.02, "C9": 0.04, "C10": 0.48, "C11": 1.29, "C12": 0.02, "C13": -0.02, "C14": 1.69, "H1": 0.01, "H2": 0.03, "H3": 0.0, "H4": 0.04, "H5": 0.13, "H6": 0.04, "H7": -0.01, "H8": 0.0, "H9": 0.05, "H10": 0.02, "H11": 0.54, "H12": 0.0, "H13": 0.12, "H14": 0.02, "H15": 0.02, "H16": -0.01, "H17": 0.02, "N1": -1.32, "N2": -1.32, "N3": -1.24, "N4": -1.32}, "mean_basin_volumes_Å3": {"C": 8.3, "H": 6.2, "O": 17.4, "N": 13.5, "Se": 26.2}}, "structure": {"cell": {"a": 4.913, "b": 12.224, "c": 11.55, "alpha": 84.8, "beta": 77.91, "gamma": 85.82}, "sites": [["C", "2i", 0.0227, 0.1762, 0.1299], ["C", "2i", 0.0505, 0.7791, 0.9877], ["C", "2i", 0.1011, 0.3232, 0.9586], ["C", "2i", 0.1282, 0.9228, 0.8128], ["C", "2i", 0.1981, 0.6511, 0.3866], ["C", "2i", 0.2071, 0.0447, 0.6456], ["C", "2i", 0.272, 0.6218, 0.4992], ["C", "2i", 0.2975, 0.9754, 0.8668], ["C", "2i", 0.3926, 0.5696, 0.7387], ["C", "2i", 0.4506, 0.6833, 0.5385], ["C", "2i", 0.4354, 0.0693, 0.8103], ["C", "2i", 0.4586, 0.3412, 0.346], ["C", "2i", 0.4806, 0.4509, 0.1516], ["C", "2i", 0.5033, 0.7996, 0.3695], ["H", "2i", -0.0032, 0.1569, 0.9499], ["H", "2i", 0.0165, 0.7609, 0.8057], ["H", "2i", 0.0466, 0.3903, 0.0173], ["H", "2i", 0.0499, 0.3519, 0.8729], ["H", "2i", 0.1826, 0.5498, 0.551], ["H", "2i", 0.2471, 0.1542, 0.1179], ["H", "2i", 0.1699, 0.5933, 0.7635], ["H", "2i", 0.276, 0.7614, 0.9752], ["H", "2i", 0.2337, 0.3629, 0.3666], ["H", "2i", 0.2667, 0.4856, 0.1753], ["H", "2i", 0.3, 0.771, 0.2413], ["H", "2i", 0.3268, 0.3065, 0.9443], ["H", "2i", 0.3322, 0.949, 0.9549], ["H", "2i", 0.4035, 0.4935, 0.6946], ["H", "2i", 0.4021, 0.4919, 0.9145], ["H", "2i", 0.476, 0.3745, 0.1101], ["H", "2i", 0.4774, 0.2636, 0.3029], ["O", "2i", 0.0336, 0.6058, 0.3422], ["O", "2i", 0.4068, 0.881, 0.145], ["N", "2i", 0.0882, 0.958, 0.7021], ["N", "2i", 0.3354, 0.7418, 0.3233], ["N", "2i", 0.3774, 0.106, 0.6956], ["N", "2i", 0.4366, 0.2261, 0.5273], ["Se", "2i", 0.1385, 0.0822, 0.4896]], "relaxed_in": "r²SCAN+rVV10", "starting_structure": "a measured one from the Crystallography Open Database"}, "ground_state": {"method": "r²SCAN+rVV10", "program": "our DFT code", "energy_above_hull_meV_per_atom": 168, "magnetic_order": "none"}, "run_times": {"this_property": ["Our DFT code, r²SCAN+rVV10 single point with Bader charges (76 atoms, 72 k-points): 68 s on 16 vCPUs (Intel Xeon)."]}}